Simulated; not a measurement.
{"formula": "VFe2Al5", "space_group": "I4/mmm", "property": "altermagnetism and spin splitting", "method": {"name": "r²SCAN", "program": "dft", "known_error": "Its classing of a given order agreed with a second analysis for all 137 antiferromagnets in our tests, so it is as sure as the calculated order and structure."}, "notes": ["These values belong to the calculated collinear order, which may well not be the real one, and another order would have others.", "The remaining notes are on the crystal's structure and ground state.", "r²SCAN puts the magnetic metals Cr, Fe and Co too low in energy beside many of their compounds, so one that has been made can seem unstable, most of all where that element is among its competing phases.", "r²SCAN can give a metal moments that are too large, or that the real one lacks, and can choose the wrong order."], "caution": "The crystal's structure or ground state is in some doubt; see the notes after the results.", "values": {"is_altermagnet": false, "largest_spin_moment_within_a_sphere_μB": 2.4}, "structure": {"cell": {"a": 3.765, "c": 15.347}, "sites": [["V", "2a", 0, 0, 0], ["Fe", "4e", 0, 0, 0.2504], ["Al", "2b", 0, 0, 0.5], ["Al", "8g", 0, 0.5, 0.133]], "relaxed_in": "r²SCAN", "starting_structure": "a guess, made by putting other elements into a known structure and scaling its cell"}, "ground_state": {"method": "r²SCAN", "program": "dft", "energy_above_hull_meV_per_atom": 48, "magnetic_order": "antiferromagnetic", "kind_of_order_is_decided_in_this_method": false}, "notes_on_the_results": {"notes": ["In the calculated order, spins are parallel out to 7.53 Å, and opposed in all of the Fe–Fe pairs at 7.66 Å and in all at 7.68 Å. The real crystal's pattern can be another.", "It isn't an altermagnet, since a translation takes one spin's atoms to the other's, which makes the two spins' bands the same at every k-point. None of the orders that were searched is one.", "The remaining notes are on the crystal's structure and ground state.", "The magnetic order is undecided, since the lowest states are too close to rank with confidence."]}}